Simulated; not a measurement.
{"formula": "Zr2ZnSi2", "space_group": "C2/m", "property": "electric field gradients and quadrupole couplings", "method": {"name": "r²SCAN", "program": "dft", "known_error": "In our tests on 74 crystals, 83 quadrupole couplings of various elements lay typically 10% from the measured ones, and within 25% four times in five, though small ones can be far off."}, "notes": ["The gradients are for atoms at rest. Vzz is the tensor's principal value of largest size. A coupling is the size of eQVzz/h, for the isotope's tabulated quadrupole moment Q (Stone, IAEA, INDC(NDS)-0833, 2021). A site's number counts its element's sites in the structure's order."], "caution": "Some of these results are doubtful; see the notes after them.", "structure": {"cell": {"a": 10.143, "b": 3.874, "c": 9.598, "beta": 116.54}, "sites": [["Zr", "4i", 0.0112, 0, 0.178], ["Zr", "4i", 0.1928, 0, 0.6065], ["Zn", "4i", 0.292, 0, 0.1626], ["Si", "4i", 0.3643, 0, 0.9374], ["Si", "4i", 0.467, 0, 0.6048]], "relaxed_in": "r²SCAN", "starting_structure": "a calculated one from the Alexandria database"}, "values": {"sites": {"Zr1": {"Vzz_1e21_V_per_m2": -4.25, "asymmetry": 0.1, "isotope": "91Zr", "quadrupole_coupling_size_MHz": 18.1, "highest_NQR_line_MHz": 5.42}, "Zr2": {"Vzz_1e21_V_per_m2": -0.67, "asymmetry": 0.24, "isotope": "91Zr", "quadrupole_coupling_size_MHz": 2.84, "highest_NQR_line_MHz": 0.843}, "Zn": {"Vzz_1e21_V_per_m2": 2.86, "asymmetry": 0.43, "Vzz_axis": "at 66° to its shortest bond (to Si)", "isotope": "67Zn", "quadrupole_coupling_size_MHz": 8.43, "highest_NQR_line_MHz": 2.45}, "Si1": {"Vzz_1e21_V_per_m2": 3.42, "asymmetry": 0.08}, "Si2": {"Vzz_1e21_V_per_m2": -1.73, "asymmetry": 0.62}}}, "ground_state": {"method": "r²SCAN", "program": "dft", "energy_above_hull_meV_per_atom": 47, "magnetic_order": "none"}, "notes_on_the_results": {"notes": ["At Zr1, Zr2, Si1 and Si2, a coarser mesh of k-points may change the gradient by up to a quarter, or by 0.04 × 10²¹ V/m² where it is small."]}, "run_times": {"this_property": ["r²SCAN single point with electric field gradients, 2 runs (10 atoms): 17 s (1,152 k-points) and 34 s (2,688 k-points) on 16 vCPUs (AMD EPYC)."]}}